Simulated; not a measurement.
{"formula": "AgCu2PS4", "space_group": "I-42m", "property": "infrared spectrum", "method": {"name": "r²SCAN, from the harmonic vibrations at Γ and the Born charges", "program": "dft", "known_error": "In our tests of r²SCAN on 200 measured infrared and Raman lines of 41 crystals, half of the frequencies were within 1.6% and nine in ten within 7%, soft ones worst, but no intensity was compared with a measurement."}, "notes": ["By symmetry, the optical modes are 2A1 + 2B1, seen in Raman spectra alone; 4B2 + 6E, seen in both Raman and infrared spectra; and A2, seen in neither.", "Only a few kinds of bond are examined in naming a mode's motion, so it may also stretch others.", "The lines are at their harmonic, transverse frequencies. Stability away from Γ wasn't calculated. Intensities are areas, averaged over directions and for a mole of the formula as it's written. A relative one has the largest as 100, and is null where symmetry forbids the line. Brackets give the direction of the field that is absorbed. Only the main shares of the kinetic energy are given.", "The remaining notes are on the crystal's structure and ground state.", "r²SCAN puts Cu's and Ag's filled d levels too high, so such a compound's gap is typically 0.6 to 1.1 eV too narrow, and can close."], "structure": {"cell": {"a": 5.503, "c": 9.73}, "sites": [["Ag", "2a", 0, 0, 0], ["Cu", "4d", 0, 0.5, 0.25], ["P", "2b", 0, 0, 0.5], ["S", "8i", 0.2139, 0.2139, 0.3722]], "relaxed_in": "r²SCAN", "starting_structure": "a calculated one from the Alexandria database"}, "values": {"infrared_active_lines": 10, "strongest_line_cm-1": 473, "its_intensity_km_per_mol": 1068, "total_intensity_km_per_mol": 2026, "highest_polar_longitudinal_frequency_cm-1": 506, "lines": [{"frequency_cm-1": 35, "symmetry": "E (⊥ c)", "relative_intensity": 0, "raman_active": true, "kinetic_energy": "Ag 48%, Cu 34%, S 17%"}, {"frequency_cm-1": 69, "symmetry": "B2 (∥ c)", "relative_intensity": 0, "raman_active": true, "kinetic_energy": "Ag 69%, Cu 18%"}, {"frequency_cm-1": 80, "symmetry": "B1", "relative_intensity": null, "raman_active": true, "kinetic_energy": "Cu 93%"}, {"frequency_cm-1": 113, "symmetry": "E (⊥ c)", "relative_intensity": 0, "raman_active": true, "kinetic_energy": "Cu 89%"}, {"frequency_cm-1": 162, "symmetry": "B2 (∥ c)", "relative_intensity": 5, "raman_active": true, "kinetic_energy": "Cu 50%, S 40%"}, {"frequency_cm-1": 164, "symmetry": "E (⊥ c)", "relative_intensity": 10, "raman_active": true, "kinetic_energy": "S 43%, Cu 23%, P 17%"}, {"frequency_cm-1": 241, "symmetry": "E (⊥ c)", "relative_intensity": 0, "raman_active": true, "kinetic_energy": "S 81%"}, {"frequency_cm-1": 272, "symmetry": "A1", "relative_intensity": null, "raman_active": true, "kinetic_energy": "S 100%"}, {"frequency_cm-1": 275, "symmetry": "A2", "relative_intensity": null, "raman_active": false, "kinetic_energy": "S 100%"}, {"frequency_cm-1": 283, "symmetry": "B2 (∥ c)", "relative_intensity": 3, "raman_active": true, "kinetic_energy": "S 83%"}, {"frequency_cm-1": 290, "symmetry": "E (⊥ c)", "relative_intensity": 8, "raman_active": true, "kinetic_energy": "S 80%"}, {"frequency_cm-1": 305, "symmetry": "B1", "relative_intensity": null, "raman_active": true, "kinetic_energy": "S 93%"}, {"frequency_cm-1": 381, "symmetry": "A1", "relative_intensity": null, "raman_active": true, "kinetic_energy": "S 100%"}, {"frequency_cm-1": 473, "symmetry": "E (⊥ c)", "relative_intensity": 100, "raman_active": true, "kinetic_energy": "P 60%, S 40%", "motion": "stretches P–S"}, {"frequency_cm-1": 476, "symmetry": "B2 (∥ c)", "relative_intensity": 62, "raman_active": true, "kinetic_energy": "P 62%, S 37%", "motion": "stretches P–S"}]}, "ground_state": {"method": "r²SCAN", "program": "dft", "energy_above_hull_meV_per_atom": 0, "magnetic_order": "none"}, "notes_on_the_results": {"notes": ["The Born charges, as means over directions and each element's atoms, are 1.04 for Ag, 0.76 for Cu, 3.20 for P and −1.44 for S. A line's dipole needn't follow from the mean Born charges, since their principal values run from 0.69 to 1.21 for Ag and from −2.50 to −0.81 for S."]}, "run_times": {"this_property": ["r²SCAN DFPT Γ-point phonons, permittivity and Born charges with their ground state (8 atoms, 5×5×5 k-mesh, further k-points of its own for the field's response): 34 s on 16 vCPUs (AMD EPYC)."]}}